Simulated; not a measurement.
{"material": "amorphous Zr₀.₉Hf₀.₁O₁.₇₁N₀.₁₉ on AlGaAs₂", "family": "amorphous insulators on silicon, germanium and other cubic channels", "design": {"channel": "AlGaAs2", "host": "Zr", "guest": "Hf", "share": 0.1, "nitrogen": 0.1}, "what": "one periodic stack of amorphous Zr₀.₉Hf₀.₁O₁.₇₁N₀.₁₉ and AlGaAs₂(001), with two interfaces", "formula": "Al24Ga24Hf4Zr40As40N10O85", "method": "A stack is periodic, with two abrupt interfaces on AlGaAs₂(001), and has no native oxide, interlayer, hydrogen or fixed charge. Both of the channel's faces end in Al and Ga. The insulator has just enough extra anions to take the electrons of the faces' cut bonds. The channel is an unstrained, ordered cell of eight atoms, and not a random alloy. The insulator was melted and quenched between the faces by the learned potential PET-MAD, with every mass set to 25 u, under restraints that keep the channel whole, its back bonds free of anions, the anions apart and the film unpolarised. Then r²SCAN relaxed it for up to about eight steps at one k-point, with the channel's inner planes held, and lined up the two sides by the potentials at their atoms. The insulator's edges are medians over 6 cells of the glass alone, which PET-MAD quenched and r²SCAN relaxed. They are from PBE0 with 1/ε∞ of exact exchange, in one snapshot of PET-MAD's zero-point and 300 K vibrations. The channel's edges are HSE06's at r²SCAN's lattice, with the valence edge raised as spin–orbit coupling raises r²SCAN's. The code is our DFT code, but for the channel's lattice and spin–orbit shift and the glass's ε∞, which are VASP's.", "check_against_measurements": {"summary": "This method failed its check, against internal photoemission from one group on 12 channels and photoemission from seven groups on silicon. Between channels, a change in the insulator's conduction edge over the channel's valence edge was 0.68 eV off (root mean square), where 0.5 was allowed and predicting no change gives 0.70. A change of insulator was 0.69 eV off for electrons, against 0.64, and 0.87 for holes, against 0.92. Without silica, both were about twice as far off as predicting no change. Against internal photoemission, the conduction edges of insulators other than silica lay 0.5 eV too low on silicon, on average, and 0.5 eV too high on germanium. Barriers for holes were 0.7 eV too high on average, and Al₂O₃'s and HfO₂'s on silicon 0.9 to 2.3 eV too high. Nine of the alloy channels weren't compared, SiGe among them. The channel's gap, which the barrier for electrons subtracts, is unchecked, as are the density, the permittivity and the bonds.", "properties": {}}, "caveats": ["The potential feels no long-range field, and it sets where the ions near the interface end up, and so the interface's dipole. Melting eight pairs again in r²SCAN moved their mean barriers by up to 0.7 eV, and the standard errors leave that out.", "A stack has a gap if r²SCAN gives it over 0.3 eV at its one k-point. The others are averaged in, and the mean is unsound if they are the majority.", "By our own rule, a cell is partly crystallised if its cations' strongest Bragg peak is over half a perfect crystal's. Glassy ones have 0.15 to 0.4 of it, and some lie between.", "The hybrid's gaps of these glasses can miss those of real films by about 2 eV either way. Silica's is 9.9 eV against a measured 8.9 (Afanas'ev and Stesmans, 2000)."], "this_stack": {"electron_barrier_ev": 0.507, "hole_barrier_ev": 2.477, "r2scan_gap_at_one_k_point_ev": 1.895}, "mean_of_all_stacks": {"electron_barrier_ev": 0.636, "hole_barrier_ev": 2.348, "percent_with_a_gap": 100.0}, "partly_crystallised": false, "strongest_bragg_peak_of_the_cations": 0.312, "mean_atom_of_the_channel_faces": {"bonds_to_insulator_anions": 2.062, "bonds_to_insulator_cations": 0.0, "bonds_along_the_face": 0.0, "share_with_under_four_bonds": 0.062}, "largest_force_left_ev_angstrom": 0.06, "quench_ps": 13.8, "structure_from_learned_potential": {"lattice_angstrom": [[11.347, 0.0, 0.0], [0.0, 11.347, 0.0], [0.0, 0.0, 30.618]], "sites_fractional": [["Al", 0.9881, 0.9866, 0.4768], ["Ga", 0.2618, 0.2447, 0.4418], ["Al", 0.0405, 0.5118, 0.4686], ["Ga", 0.2088, 0.7274, 0.4424], ["Al", 0.5073, 0.0505, 0.4754], ["Ga", 0.7233, 0.262, 0.4601], ["Al", 0.4387, 0.4764, 0.4826], ["Ga", 0.7652, 0.7689, 0.4671], ["As", 0.1206, 0.3801, 0.4109], ["As", 0.3921, 0.1111, 0.4094], ["As", 0.1073, 0.8912, 0.4127], ["As", 0.381, 0.6198, 0.4213], ["As", 0.6031, 0.391, 0.4167], ["As", 0.8735, 0.1262, 0.4217], ["As", 0.6216, 0.8906, 0.4265], ["As", 0.875, 0.615, 0.4228], ["Al", 0.9918, 0.2463, 0.3707], ["Ga", 0.2496, 0.9971, 0.3679], ["Al", 0.9907, 0.7442, 0.3712], ["Ga", 0.2544, 0.5019, 0.369], ["Al", 0.5062, 0.2549, 0.3686], ["Ga", 0.7494, 0.0029, 0.3737], ["Al", 0.5059, 0.756, 0.3748], ["Ga", 0.7465, 0.4977, 0.3729], ["As", 0.1246, 0.125, 0.3243], ["As", 0.3754, 0.375, 0.3243], ["As", 0.1246, 0.625, 0.3243], ["As", 0.3754, 0.875, 0.3243], ["As", 0.6246, 0.125, 0.3243], ["As", 0.8754, 0.375, 0.3243], ["As", 0.6246, 0.625, 0.3243], ["As", 0.8754, 0.875, 0.3243], ["Al", 0.0, 0.0, 0.278], ["Ga", 0.25, 0.25, 0.278], ["Al", 0.0, 0.5, 0.278], ["Ga", 0.25, 0.75, 0.278], ["Al", 0.5, 0.0, 0.278], ["Ga", 0.75, 0.25, 0.278], ["Al", 0.5, 0.5, 0.278], ["Ga", 0.75, 0.75, 0.278], ["As", 0.1246, 0.375, 0.2316], ["As", 0.3754, 0.125, 0.2316], ["As", 0.1246, 0.875, 0.2316], ["As", 0.3754, 0.625, 0.2316], ["As", 0.6246, 0.375, 0.2316], ["As", 0.8754, 0.125, 0.2316], ["As", 0.6246, 0.875, 0.2316], ["As", 0.8754, 0.625, 0.2316], ["Al", 0.0, 0.25, 0.1853], ["Ga", 0.25, 0.0, 0.1853], ["Al", 0.0, 0.75, 0.1853], ["Ga", 0.25, 0.5, 0.1853], ["Al", 0.5, 0.25, 0.1853], ["Ga", 0.75, 0.0, 0.1853], ["Al", 0.5, 0.75, 0.1853], ["Ga", 0.75, 0.5, 0.1853], ["As", 0.1246, 0.125, 0.139], ["As", 0.3754, 0.375, 0.139], ["As", 0.1246, 0.625, 0.139], ["As", 0.3754, 0.875, 0.139], ["As", 0.6246, 0.125, 0.139], ["As", 0.8754, 0.375, 0.139], ["As", 0.6246, 0.625, 0.139], ["As", 0.8754, 0.875, 0.139], ["Al", 0.001, 0.0012, 0.0937], ["Ga", 0.2498, 0.2518, 0.0928], ["Al", 0.0037, 0.4984, 0.0916], ["Ga", 0.2518, 0.7502, 0.0911], ["Al", 0.502, 0.0003, 0.0911], ["Ga", 0.752, 0.249, 0.0917], ["Al", 0.4999, 0.5028, 0.0934], ["Ga", 0.7494, 0.751, 0.094], ["As", 0.1325, 0.3785, 0.0438], ["As", 0.3786, 0.1321, 0.0466], ["As", 0.1261, 0.8815, 0.0469], ["As", 0.3864, 0.6299, 0.0445], ["As", 0.6285, 0.3831, 0.0474], ["As", 0.8851, 0.1275, 0.0457], ["As", 0.6336, 0.875, 0.0451], ["As", 0.8792, 0.6315, 0.0482], ["Al", 0.0201, 0.2409, 0.9975], ["Ga", 0.2301, 0.03, 0.0028], ["Al", 0.9951, 0.763, 0.0017], ["Ga", 0.2882, 0.4794, 0.0006], ["Al", 0.4939, 0.2706, 0.0015], ["Ga", 0.792, 0.9705, 0.0028], ["Al", 0.527, 0.7394, 0.9964], ["Ga", 0.7342, 0.5312, 0.0043], ["N", 0.2738, 0.9975, 0.9458], ["O", 0.5733, 0.2054, 0.746], ["Hf", 0.1205, 0.0594, 0.7047], ["Zr", 0.8863, 0.3982, 0.9061], ["O", 0.8429, 0.112, 0.7887], ["Zr", 0.1692, 0.1029, 0.9092], ["Zr", 0.6325, 0.4986, 0.6409], ["O", 0.3262, 0.5122, 0.5239], ["O", 0.2504, 0.6989, 0.8071], ["Zr", 0.5832, 0.2705, 0.5527], ["Zr", 0.7215, 0.5272, 0.5385], ["Zr", 0.4795, 0.2483, 0.8083], ["O", 0.0986, 0.7631, 0.7466], ["Hf", 0.02, 0.7684, 0.5338], ["N", 0.8005, 0.4812, 0.6648], ["Zr", 0.1912, 0.2625, 0.6352], ["Zr", 0.8877, 0.5996, 0.7009], ["O", 0.2601, 0.3652, 0.6891], ["O", 0.7807, 0.501, 0.9454], ["O", 0.6697, 0.8843, 0.7859], ["O", 0.7615, 0.5643, 0.7547], ["O", 0.1928, 0.1815, 0.5756], ["O", 0.5399, 0.0069, 0.8979], ["O", 0.3012, 0.2587, 0.8218], ["O", 0.4542, 0.5368, 0.6172], ["O", 0.5651, 0.4704, 0.5171], ["Zr", 0.8933, 0.8823, 0.903], ["O", 0.0324, 0.5111, 0.7083], ["O", 0.4436, 0.7414, 0.5577], ["O", 0.4874, 0.8075, 0.8567], ["Zr", 0.3754, 0.9691, 0.645], ["Zr", 0.413, 0.2387, 0.706], ["O", 0.4012, 0.37, 0.9744], ["O", 0.7443, 0.2204, 0.6789], ["O", 0.7842, 0.9578, 0.6319], ["O", 0.9567, 0.8701, 0.5846], ["O", 0.7618, 0.0183, 0.9474], ["Zr", 0.1424, 0.3579, 0.8495], ["Zr", 0.1599, 0.772, 0.6328], ["O", 0.9377, 0.8746, 0.8077], ["O", 0.6026, 0.1651, 0.4948], ["O", 0.4976, 0.0684, 0.6858], ["O", 0.6904, 0.6947, 0.5151], ["O", 0.8949, 0.3381, 0.7509], ["O", 0.2676, 0.0144, 0.8588], ["O", 0.5848, 0.2048, 0.964], ["Zr", 0.5825, 0.5061, 0.7595], ["O", 0.5398, 0.9072, 0.6239], ["O", 0.9969, 0.7103, 0.6536], ["O", 0.7329, 0.7781, 0.8887], ["N", 0.4319, 0.3862, 0.7591], ["O", 0.7058, 0.0307, 0.7225], ["Zr", 0.8332, 0.9247, 0.7585], ["O", 0.8391, 0.7892, 0.712], ["O", 0.9655, 0.5928, 0.8016], ["O", 0.6914, 0.9299, 0.5475], ["O", 0.3603, 0.344, 0.4748], ["Zr", 0.3784, 0.3948, 0.9051], ["Zr", 0.6308, 0.9117, 0.8493], ["O", 0.7713, 0.5123, 0.8621], ["N", 0.2748, 0.1257, 0.6688], ["O", 0.9009, 0.856, 0.971], ["O", 0.7933, 0.2369, 0.8891], ["O", 0.5003, 0.2973, 0.8726], ["O", 0.3841, 0.1239, 0.7651], ["O", 0.2979, 0.839, 0.6771], ["Zr", 0.8415, 0.0028, 0.5651], ["O", 0.0905, 0.9333, 0.6553], ["N", 0.1519, 0.6894, 0.5715], ["O", 0.4294, 0.8736, 0.7555], ["O", 0.0755, 0.6711, 0.9688], ["O", 0.207, 0.1785, 0.495], ["Zr", 0.2306, 0.0993, 0.8014], ["Zr", 0.6557, 0.0716, 0.6504], ["O", 0.587, 0.152, 0.6004], ["O", 0.4144, 0.2897, 0.5597], ["O", 0.2712, 0.9359, 0.5935], ["Zr", 0.0648, 0.3485, 0.728], ["O", 0.6336, 0.6421, 0.9745], ["Zr", 0.9221, 0.2714, 0.5373], ["O", 0.9437, 0.337, 0.8411], ["O", 0.4773, 0.594, 0.7996], ["O", 0.1165, 0.137, 0.9765], ["N", 0.2893, 0.4911, 0.8546], ["Zr", 0.3715, 0.5103, 0.6766], ["O", 0.2, 0.9688, 0.7532], ["O", 0.124, 0.1851, 0.7528], ["O", 0.0173, 0.7602, 0.882], ["O", 0.3982, 0.0125, 0.5129], ["O", 0.6804, 0.363, 0.7882], ["O", 0.9405, 0.0925, 0.5174], ["O", 0.1019, 0.6558, 0.4806], ["Zr", 0.8702, 0.2999, 0.6401], ["O", 0.4936, 0.3534, 0.6678], ["O", 0.9381, 0.3972, 0.5899], ["Zr", 0.1424, 0.6297, 0.914], ["Zr", 0.3833, 0.9038, 0.9092], ["O", 0.7842, 0.0031, 0.8654], ["Zr", 0.9219, 0.8767, 0.6612], ["O", 0.5455, 0.562, 0.6988], ["Zr", 0.6749, 0.6124, 0.9072], ["O", 0.9456, 0.0012, 0.7123], ["O", 0.2782, 0.7454, 0.8962], ["Zr", 0.3373, 0.6139, 0.5763], ["N", 0.8435, 0.177, 0.5907], ["Hf", 0.2404, 0.0345, 0.5374], ["Zr", 0.6603, 0.1292, 0.9162], ["O", 0.15, 0.4163, 0.7841], ["Zr", 0.2778, 0.7885, 0.7445], ["O", 0.312, 0.6077, 0.7295], ["Zr", 0.392, 0.6575, 0.8563], ["O", 0.4635, 0.8135, 0.9544], ["O", 0.9965, 0.031, 0.8963], ["O", 0.1123, 0.9289, 0.5125], ["O", 0.0489, 0.4811, 0.8915], ["O", 0.9532, 0.3113, 0.9542], ["Zr", 0.6025, 0.7939, 0.5736], ["O", 0.5658, 0.0751, 0.8169], ["O", 0.2309, 0.281, 0.9038], ["Zr", 0.5412, 0.0079, 0.7548], ["N", 0.067, 0.4098, 0.5162], ["O", 0.6737, 0.6354, 0.5971], ["O", 0.2047, 0.4187, 0.594], ["Zr", 0.7503, 0.2178, 0.746], ["Hf", 0.307, 0.5012, 0.7837], ["Zr", 0.0567, 0.5139, 0.5693], ["O", 0.2649, 0.6285, 0.6427], ["O", 0.8958, 0.8614, 0.4928], ["O", 0.6742, 0.3953, 0.5896], ["Zr", 0.8437, 0.465, 0.8022], ["N", 0.78, 0.3482, 0.5113], ["O", 0.9209, 0.6189, 0.5428], ["O", 0.0929, 0.1727, 0.8432], ["N", 0.0354, 0.2477, 0.6683], ["Zr", 0.2579, 0.3291, 0.533], ["Zr", 0.9077, 0.1429, 0.8495], ["O", 0.2643, 0.523, 0.9431], ["O", 0.5087, 0.5591, 0.8953], ["Zr", 0.053, 0.7386, 0.8078]]}, "structure_after_r2scan": {"lattice_angstrom": [[11.347, 0.0, 0.0], [0.0, 11.347, 0.0], [0.0, 0.0, 30.618]], "sites_fractional": [["Al", 0.988, 0.9815, 0.4764], ["Ga", 0.26, 0.2421, 0.4413], ["Al", 0.0395, 0.5082, 0.4688], ["Ga", 0.2098, 0.7288, 0.4441], ["Al", 0.5081, 0.0438, 0.4742], ["Ga", 0.7236, 0.2568, 0.4597], ["Al", 0.438, 0.4733, 0.4817], ["Ga", 0.7634, 0.7662, 0.4679], ["As", 0.1198, 0.3782, 0.411], ["As", 0.3915, 0.1094, 0.4092], ["As", 0.1074, 0.8888, 0.4128], ["As", 0.3788, 0.6201, 0.4219], ["As", 0.6032, 0.3877, 0.417], ["As", 0.873, 0.124, 0.422], ["As", 0.6219, 0.8868, 0.4265], ["As", 0.8733, 0.6137, 0.4234], ["Al", 0.9909, 0.2451, 0.3706], ["Ga", 0.2488, 0.9965, 0.3679], ["Al", 0.9897, 0.7423, 0.3714], ["Ga", 0.2534, 0.5016, 0.3693], ["Al", 0.5047, 0.2535, 0.3686], ["Ga", 0.7485, 0.0015, 0.3736], ["Al", 0.5042, 0.7547, 0.3748], ["Ga", 0.7454, 0.4964, 0.3728], ["As", 0.1246, 0.125, 0.3243], ["As", 0.3754, 0.375, 0.3243], ["As", 0.1246, 0.625, 0.3243], ["As", 0.3754, 0.875, 0.3243], ["As", 0.6246, 0.125, 0.3243], ["As", 0.8754, 0.375, 0.3243], ["As", 0.6246, 0.625, 0.3243], ["As", 0.8754, 0.875, 0.3243], ["Al", 0.0, 0.0, 0.278], ["Ga", 0.25, 0.25, 0.278], ["Al", 0.0, 0.5, 0.278], ["Ga", 0.25, 0.75, 0.278], ["Al", 0.5, 0.0, 0.278], ["Ga", 0.75, 0.25, 0.278], ["Al", 0.5, 0.5, 0.278], ["Ga", 0.75, 0.75, 0.278], ["As", 0.1246, 0.375, 0.2316], ["As", 0.3754, 0.125, 0.2316], ["As", 0.1246, 0.875, 0.2316], ["As", 0.3754, 0.625, 0.2316], ["As", 0.6246, 0.375, 0.2316], ["As", 0.8754, 0.125, 0.2316], ["As", 0.6246, 0.875, 0.2316], ["As", 0.8754, 0.625, 0.2316], ["Al", 0.0, 0.25, 0.1853], ["Ga", 0.25, 0.0, 0.1853], ["Al", 0.0, 0.75, 0.1853], ["Ga", 0.25, 0.5, 0.1853], ["Al", 0.5, 0.25, 0.1853], ["Ga", 0.75, 0.0, 0.1853], ["Al", 0.5, 0.75, 0.1853], ["Ga", 0.75, 0.5, 0.1853], ["As", 0.1246, 0.125, 0.139], ["As", 0.3754, 0.375, 0.139], ["As", 0.1246, 0.625, 0.139], ["As", 0.3754, 0.875, 0.139], ["As", 0.6246, 0.125, 0.139], ["As", 0.8754, 0.375, 0.139], ["As", 0.6246, 0.625, 0.139], ["As", 0.8754, 0.875, 0.139], ["Al", 0.001, 0.0002, 0.0934], ["Ga", 0.2496, 0.2508, 0.0928], ["Al", 0.0035, 0.4972, 0.0915], ["Ga", 0.2519, 0.7486, 0.0916], ["Al", 0.5018, 0.9992, 0.0911], ["Ga", 0.7517, 0.2479, 0.0922], ["Al", 0.4999, 0.5015, 0.0931], ["Ga", 0.7486, 0.7503, 0.0941], ["As", 0.1287, 0.3736, 0.0431], ["As", 0.3756, 0.1284, 0.0462], ["As", 0.1247, 0.8769, 0.0468], ["As", 0.3818, 0.6253, 0.044], ["As", 0.6265, 0.3784, 0.047], ["As", 0.88, 0.1231, 0.0452], ["As", 0.6292, 0.8703, 0.0445], ["As", 0.875, 0.6273, 0.0482], ["Al", 0.0152, 0.2341, 0.9973], ["Ga", 0.2267, 0.0253, 0.0027], ["Al", 0.992, 0.7573, 0.0022], ["Ga", 0.2832, 0.4745, 0.9999], ["Al", 0.4909, 0.266, 0.0014], ["Ga", 0.7878, 0.9642, 0.0025], ["Al", 0.521, 0.7336, 0.996], ["Ga", 0.73, 0.5268, 0.0039], ["N", 0.2688, 0.9909, 0.9455], ["O", 0.5623, 0.1918, 0.7457], ["Hf", 0.1061, 0.0466, 0.7047], ["Zr", 0.8766, 0.3866, 0.9061], ["O", 0.8307, 0.0989, 0.788], ["Zr", 0.1584, 0.093, 0.9094], ["Zr", 0.624, 0.4923, 0.64], ["O", 0.3277, 0.5068, 0.5245], ["O", 0.2395, 0.6865, 0.8066], ["Zr", 0.5906, 0.2571, 0.5525], ["Zr", 0.7185, 0.5232, 0.5384], ["Zr", 0.4682, 0.2346, 0.8083], ["O", 0.0869, 0.7477, 0.7458], ["Hf", 0.0176, 0.7606, 0.5333], ["N", 0.7901, 0.4689, 0.6656], ["Zr", 0.1813, 0.2498, 0.6354], ["Zr", 0.8784, 0.586, 0.7018], ["O", 0.2469, 0.3509, 0.6895], ["O", 0.7741, 0.4929, 0.945], ["O", 0.6579, 0.8733, 0.7859], ["O", 0.749, 0.5521, 0.755], ["O", 0.1975, 0.1741, 0.5753], ["O", 0.5306, 0.9943, 0.8973], ["O", 0.2903, 0.2447, 0.8216], ["O", 0.4475, 0.5296, 0.6178], ["O", 0.5664, 0.4743, 0.5147], ["Zr", 0.8835, 0.8707, 0.9036], ["O", 0.0231, 0.495, 0.7066], ["O", 0.4408, 0.7356, 0.5587], ["O", 0.4801, 0.7923, 0.8565], ["Zr", 0.3639, 0.9556, 0.6459], ["Zr", 0.4011, 0.2252, 0.706], ["O", 0.3963, 0.364, 0.9741], ["O", 0.7369, 0.205, 0.6781], ["O", 0.7776, 0.9477, 0.6299], ["O", 0.9504, 0.8597, 0.5844], ["O", 0.7525, 0.0068, 0.9467], ["Zr", 0.1323, 0.3464, 0.8495], ["Zr", 0.1479, 0.7526, 0.6344], ["O", 0.9253, 0.8596, 0.8058], ["O", 0.6049, 0.1577, 0.4934], ["O", 0.4843, 0.0567, 0.686], ["O", 0.6899, 0.694, 0.5165], ["O", 0.8837, 0.3254, 0.7508], ["O", 0.2553, 0.0016, 0.8587], ["O", 0.5791, 0.1981, 0.9633], ["Zr", 0.572, 0.494, 0.7594], ["O", 0.5346, 0.9, 0.625], ["O", 0.9845, 0.6946, 0.6532], ["O", 0.724, 0.7663, 0.8886], ["N", 0.4209, 0.3737, 0.7587], ["O", 0.6929, 0.0157, 0.7213], ["Zr", 0.8196, 0.9107, 0.7573], ["O", 0.8265, 0.7765, 0.7108], ["O", 0.9523, 0.5788, 0.799], ["O", 0.685, 0.9266, 0.5465], ["O", 0.3563, 0.3436, 0.4737], ["Zr", 0.3697, 0.3841, 0.9053], ["Zr", 0.6213, 0.899, 0.8496], ["O", 0.7593, 0.4996, 0.8618], ["N", 0.262, 0.1121, 0.6695], ["O", 0.8965, 0.8489, 0.9713], ["O", 0.784, 0.2236, 0.8887], ["O", 0.4896, 0.2855, 0.8719], ["O", 0.3733, 0.1102, 0.7654], ["O", 0.2875, 0.8212, 0.6766], ["Zr", 0.8379, 0.9942, 0.5635], ["O", 0.0823, 0.9161, 0.6564], ["N", 0.1485, 0.6817, 0.5716], ["O", 0.4177, 0.8613, 0.7545], ["O", 0.0692, 0.6637, 0.9687], ["O", 0.2075, 0.1744, 0.4947], ["Zr", 0.2191, 0.0858, 0.8012], ["Zr", 0.6426, 0.0524, 0.6507], ["O", 0.5868, 0.1423, 0.6009], ["O", 0.4221, 0.2816, 0.5563], ["O", 0.2705, 0.9334, 0.5925], ["Zr", 0.0542, 0.3343, 0.7281], ["O", 0.6272, 0.6351, 0.9741], ["Zr", 0.9225, 0.2654, 0.5363], ["O", 0.9331, 0.325, 0.841], ["O", 0.4641, 0.5809, 0.7991], ["O", 0.1107, 0.1292, 0.9763], ["N", 0.2784, 0.4787, 0.8542], ["Zr", 0.3615, 0.4957, 0.6763], ["O", 0.1878, 0.9551, 0.7532], ["O", 0.1102, 0.17, 0.7534], ["O", 0.0061, 0.7475, 0.8811], ["O", 0.3982, 0.0043, 0.511], ["O", 0.6697, 0.3504, 0.7873], ["O", 0.9407, 0.0869, 0.5172], ["O", 0.1004, 0.6529, 0.4801], ["Zr", 0.8614, 0.2879, 0.6396], ["O", 0.4774, 0.3385, 0.6666], ["O", 0.9385, 0.3858, 0.5913], ["Zr", 0.1314, 0.6197, 0.9138], ["Zr", 0.3728, 0.8926, 0.9085], ["O", 0.7758, 0.9899, 0.8649], ["Zr", 0.9117, 0.8636, 0.6601], ["O", 0.5351, 0.5468, 0.6985], ["Zr", 0.6643, 0.6014, 0.9069], ["O", 0.9322, 0.9878, 0.7112], ["O", 0.2669, 0.7354, 0.8952], ["Zr", 0.333, 0.6082, 0.5765], ["N", 0.8408, 0.1701, 0.5887], ["Hf", 0.2417, 0.028, 0.5359], ["Zr", 0.6503, 0.1184, 0.9159], ["O", 0.1403, 0.4021, 0.784], ["Zr", 0.2662, 0.7751, 0.7444], ["O", 0.3012, 0.5945, 0.7289], ["Zr", 0.3806, 0.6451, 0.856], ["O", 0.4541, 0.8033, 0.9536], ["O", 0.9866, 0.0186, 0.8962], ["O", 0.1117, 0.922, 0.5121], ["O", 0.0383, 0.4709, 0.891], ["O", 0.9469, 0.3006, 0.9533], ["Zr", 0.5998, 0.7886, 0.5732], ["O", 0.5543, 0.0627, 0.8168], ["O", 0.2216, 0.2706, 0.9036], ["Zr", 0.5295, 0.9951, 0.7549], ["N", 0.0646, 0.4052, 0.5159], ["O", 0.6682, 0.6297, 0.5977], ["O", 0.2035, 0.4084, 0.5937], ["Zr", 0.7396, 0.2048, 0.7447], ["Hf", 0.2962, 0.4888, 0.7832], ["Zr", 0.0542, 0.5042, 0.5701], ["O", 0.2533, 0.6103, 0.6427], ["O", 0.8926, 0.8594, 0.4937], ["O", 0.6699, 0.3906, 0.5888], ["Zr", 0.8307, 0.4502, 0.8024], ["N", 0.7774, 0.341, 0.5118], ["O", 0.9199, 0.6101, 0.542], ["O", 0.0824, 0.1612, 0.8437], ["N", 0.0256, 0.2297, 0.6688], ["Zr", 0.2621, 0.3221, 0.5335], ["Zr", 0.897, 0.1298, 0.8489], ["O", 0.256, 0.5142, 0.9422], ["O", 0.4977, 0.5467, 0.8953], ["Zr", 0.04, 0.7242, 0.8071]]}, "definitions": "The barrier for holes is the channel's valence edge less the insulator's, and that for electrons is the insulator's conduction edge less the channel's. By our own rule, the glass's valence edge passes over one filled level for every 20 anions, which in oxides usually puts it 0.2 to 0.7 eV under the highest, and with nitrogen can put it further. Its conduction edge passes over up to as many empty levels that are spread over fewer than ten atoms.", "run_times": ["r²SCAN and HSE06 on the channel's crystal in our DFT code (8 atoms): 41 s on 16 vCPUs (AMD EPYC).", "melt, quench and vibrations of the glass with PET-MAD, 6 runs (99 atoms): 1,771 to 2,598 s each on 4 vCPUs (AMD EPYC).", "r²SCAN relaxation of the glass in our DFT code, 6 runs (99 atoms): 144 to 706 s each on 16 vCPUs (AMD EPYC, Intel Xeon).", "levels of the glass in our DFT code, once with HSE06 and twice with dielectric-dependent PBE0, 6 runs (99 atoms): 232 to 446 s each on 16 vCPUs (AMD EPYC, Intel Xeon).", "melt and quench of the insulator on the channel with PET-MAD, 10 runs (227 atoms): 997 to 1,255 s each on 16 vCPUs (AMD EPYC).", "r²SCAN relaxation of the stack in our DFT code, 10 runs (227 atoms): 171 to 513 s each on 16 vCPUs (AMD EPYC, Intel Xeon)."]}